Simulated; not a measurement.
{"formula": "La6SbP3S2", "space_group": "C2/m", "property": "relaxed structure and formation energy", "method": {"name": "r²SCAN+rVV10", "program": "dft"}, "notes": ["A learned potential took the relaxation's first steps, and DFT finished it. No distortion of lower symmetry was looked for, except any that an order of spins or orbitals brings, so the crystal may be unstable against one.", "The values with spin–orbit coupling rest on a further run, with no atom moved. All the others leave it out.", "The hull is built from a list of measured and predicted phases of these elements, in the same method. Most of those were relaxed by a learned potential and then loosely by DFT, which in a few left the potential's cell as it was.", "The states at the Fermi level are averaged over about 0.1 eV.", "A label such as La1 counts that element's sites, in the structure's order.", "Our list of phases has no other structure of this formula, so none was compared."], "values": {"formation_energy_eV_per_atom": -1.997, "energy_above_hull_meV_per_atom": 36, "cohesive_energy_eV_per_atom": 5.74, "band_gap_eV": 0.0, "states_at_fermi_level_per_eV_per_atom": 0.32, "unenhanced_sommerfeld_coefficient_mJ_per_K2_per_mol_of_atoms": 0.76, "density_g_per_cm3": 5.49, "volume_Å3_per_atom": 28.04, "magnetic_order": "none", "formation_energy_with_spin_orbit_eV_per_atom": -1.999, "band_gap_with_spin_orbit_eV": 0.0, "states_at_fermi_level_with_spin_orbit_per_eV_per_atom": 0.32, "dimensions_of_bonding": 3, "is_polar": false, "nearest_neighbours_Å": {"La–P": 2.94, "La–S": 3.01, "La–Sb": 3.14}, "neighbours": {"La1": "3 P (2 at 3.00 and 1 at 3.01 Å) and 3 S (1 at 3.01 and 2 at 3.05 Å) [LaP₃S₃ octahedron]", "La2": "3 P (1 at 2.94 and 2 at 3.03 Å), 2 S at 3.08 Å and 1 Sb at 3.14 Å", "La3": "3 P (2 at 2.95 and 1 at 3.03 Å), 1 S at 3.09 Å and 2 Sb at 3.14 Å [LaP₃S, with angles of 91, 92, 93 and 176°]", "Sb": "6 La at 3.14 Å [octahedron, angles 86 to 94°]", "P1": "6 La (4 at 2.95 and 2 at 3.01 Å)", "P2": "6 La (1 at 2.94, 2 at 3.00 and 3 at 3.03 Å)", "S": "6 La at 3.01 to 3.09 Å"}, "lowest_mixture_of_other_formulas": [{"formula": "La3P2S", "space_group": "Immm", "share_of_atoms": 0.5, "formation_energy_eV_per_atom": -2.094, "structure_is_from": "Alexandria"}, {"formula": "La2PS", "space_group": "R-3m", "share_of_atoms": 0.333, "formation_energy_eV_per_atom": -2.199, "structure_is_by_analogy": true}, {"formula": "LaSb", "space_group": "Fm-3m", "share_of_atoms": 0.167, "formation_energy_eV_per_atom": -1.52, "structure_is_from": "the Materials Project"}], "energy_above_that_mixture_meV_per_atom": 36}, "structure": {"cell": {"a": 18.746, "b": 4.288, "c": 8.617, "beta": 103.66}, "sites": [["La", "4i", 0.1653, 0, 0.5866], ["La", "4i", 0.1724, 0, 0.0821], ["La", "4i", 0.4998, 0, 0.2654], ["Sb", "2a", 0, 0, 0], ["P", "2c", 0, 0, 0.5], ["P", "4i", 0.3337, 0, 0.1699], ["S", "4i", 0.3306, 0, 0.6629]], "relaxed_in": "r²SCAN+rVV10", "before_relaxation": {"source": "a calculated one from the Alexandria database", "space_group": "C2/m", "cell": {"a": 18.778, "b": 4.298, "c": 8.622, "beta": 103.6}, "sites": [["La", "4i", 0.1654, 0, 0.5869], ["La", "4i", 0.1728, 0, 0.0821], ["La", "4i", 0.4998, 0, 0.266], ["Sb", "2a", 0, 0, 0], ["P", "2c", 0, 0, 0.5], ["P", "4i", 0.3338, 0, 0.17], ["S", "4i", 0.3305, 0, 0.6627]]}}, "notes_on_the_results": {"notes": ["Through its 3 P and 3 S, La1 shares edges with 12 La, and corners with 6 La (La–P/S–La 178 to 180°). Through its 3 P and 2 S, La2 shares edges with 8 La, and corners with 9 La (La–P/S–La 93 to 179°). Through its 3 P and 1 S, La3 shares edges with 5 La, and corners with 10 La (La–P/S–La 93 to 180°). That count leaves out Sb.", "The formation energy is relative to double hcp La, rhombohedral Sb, black P (measured enthalpies usually start from red P or else from white P, which lies higher) and orthorhombic S₈.", "No lower state came from starting with parallel spins."], "on_the_method": {"known_error": "On compounds with a large volume per atom in our tests, it missed measured formation enthalpies by 0.06 eV per atom and volumes by 1.7% on average. Its competing phases and elements may have used any of our builds. Put on one zero, their energies agreed within 0.13 meV per atom in nine of ten, but about one magnetic run in fifty ended in another state."}}, "run_times": {"relaxation_and_ground_state": ["The learned potential PET-MAD, first guess at the structure, which DFT may not use (12 atoms): 15 s on 4 vCPUs (AMD EPYC).", "r²SCAN+rVV10 single point (12 atoms, 36 k-points, spin-polarised): 29 s on 4 vCPUs (Intel Xeon).", "r²SCAN+rVV10 single point, 4 runs (12 atoms): from 8 s (96 k-points, light settings) to 12 s (288 k-points) on 16 vCPUs (AMD EPYC), summing to 42 s.", "r²SCAN+rVV10 relaxation (12 atoms, 135 k-points, 4 steps): 17 s on 16 vCPUs (AMD EPYC).", "r²SCAN+rVV10 single point with band energies (12 atoms, 135 k-points, bands at 196 k-points): 21 s on 16 vCPUs (AMD EPYC).", "r²SCAN+rVV10 single point with density of states (12 atoms, 80 k-points, 640-point k-mesh for the density of states): 19 s on 16 vCPUs (AMD EPYC).", "r²SCAN+rVV10+SOC single point with density of states (12 atoms, 80 k-points, 640-point k-mesh for the density of states): 88 s on 16 vCPUs (AMD EPYC).", "Together these used 53 vCPU-minutes."]}}